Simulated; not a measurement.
{"step": "Mo((CH3)3CN)2(N(CH3)2)2* → Mo((CH3)3CN)2(N(CH3)2)* + N(CH3)2*", "face": "tetragonal MoSi₂(110)", "about": "Part of a network of reactions for the thermal atomic layer deposition of MoSi2 on itself. The slab was cut from the crystal at rev-vdW-DF2's lattice (a = 3.215, c = 7.867 Å), and is 6.8 Å thick, with its lowest 50% of atoms held and Mo and Si outermost. In rev-vdW-DF2 its surface energy is 8% above that of the lowest face that was tried, (112), at chemical potentials midway between those of the film's equilibria with its two neighbouring solids. In rev-vdW-DF2's tests of this slab with Cl, CO and an adatom, a finer k-mesh than the energies' moved an energy of adsorption by up to 0.005 eV (0.2%), a wider cell (where the site was the same) by 0.007 eV (0.3%), and more held layers by 0.04 eV (2.1%), where the percentages are of those energies' mean size. The film is taken to be this form of the crystal, though it may grow in another, or be amorphous.", "method": "Plane-wave PAW DFT in our DFT code. rev-vdW-DF2 made the structures and vibrations, from starts that learned potentials proposed, and r²SCAN+rVV10, optB88-vdW and RPBE are single points on those structures. optB88-vdW is close kin to rev-vdW-DF2, so their agreement shows little, and RPBE has no dispersion, so it binds large fragments too weakly. A star marks what is adsorbed. Each fragment is alone in its cell on a clean face, where a film that grows is crowded and rough. Energies are electronic, with no zero-point energy unless they say so. The slab is Mo36Si72, with its lowest 54 atoms held, in a cell of 1.61 nm² by 27.5 Å, with a dipole correction. Its k-mesh is 2×2 shifted for structures and 3×3 shifted for energies, which are extrapolated from a Gaussian smearing of 0.2 eV. Each energy had a search for lower electronic states. rev-vdW-DF2's also tested for a magnet, and the other methods have spin only where it found one. Wavenumbers are with the slab held still, so by the reduced mass the stretch of a bond to one of its atoms is too low, by up to about half where that atom is much the lighter. Reactants and products are each at their lowest found, and apart, from runs that aren't among those timed here. For a metal complex that any cycle doses, a whole silane, H2, O2, O3 and N2O, that is only among the forms in which it lands from the gas. Free molecules and solids were relaxed in rev-vdW-DF2 too, in cells and meshes of their own, and each method has one cutoff for them and the slab. Atoms count as bonded within 1.22 times the sum of their covalent radii plus 0.1 Å, and hollows of different stacking aren't told apart.", "search": "The learned potential PET-MAD began 18 scans and 40 guesses with the bonds half made, and refined the lowest, which it also tried at 24 other places. Another learned potential climbed from 32 copies of the lowest tops. DFT tried 2 of the lowest paths, and a lower one may exist. Moves between sites and conformers are taken to be faster than the step. One calculator jumped between all these structures, which is the likely cause of any warning on its trajectory's energy.", "known_errors": ["Against 15 barriers of small molecules on Ru, Rh, Ir and NiAl, derived from measurements (three are those of functionals that match molecular beams, one of them RPBE), the mean absolute error was 0.41 eV (46% of the mean size) in rev-vdW-DF2, 0.50 (55%) in r²SCAN+rVV10, 0.35 (39%) in optB88-vdW and 0.16 (18%) in RPBE. On average rev-vdW-DF2 put the 7 from the gas 0.56 eV (77%) too low, the 5 splittings on the surface 0.29 eV (31%) too low and the 3 recombinations 0.28 eV (22%) too high. In rev-vdW-DF2, 29 differences between them of over 0.2 eV (0.87 on average) were 58% off, and 86% had the right sign. So rev-vdW-DF2 missed our pass mark (0.2 eV and 25%, with differences under 50% off and 85% right in sign). RPBE met it. Trends between faces are barely tested. No measured case had a halogen, a precursor or a large ligand, or was on Mo or a silicide.", "In all 26 whole reactions that were checked against tabulated enthalpies (of metal halides, carbonyls and RuO₄), all four methods put the way from the gaseous precursor to the film too far uphill, by a mean 1.6 to 1.9 eV a molecule (47% to 57% of the mean size). Their spread doesn't show this error, and how it's shared among the steps is unknown.", "A random 162 steps were searched again on PET-MAD alone, about three times as hard and from another seed. In rev-vdW-DF2 its top was over 0.1 eV lower (about 14% of a typical barrier) in 24, and that much higher in 11. Only 10 of the lower ones were converged saddles that lead to the products, and those were at most 0.5 eV lower.", "As a test of the program alone, VASP made r²SCAN+rVV10 single points on the same structures for 1099 steps of smaller fragments without spin. Its barriers differed from our DFT code's by a mean 0.004 eV (0.6% of their mean size), and by at most 0.03."], "outcome": "On the lowest proposed path DFT couldn't converge this step's saddle, so the barrier is only an estimate, which may be too high or too low. The top is no stationary point: DFT relaxed it with its reacting coordinates held where PET-MAD's path was highest, and with springs on any other bond within the adsorbate that was about to part. ", "reaction_energy_eV": {"rev-vdW-DF2": -1.04, "r²SCAN+rVV10": -1.06, "optB88-vdW": -0.99, "RPBE": -1.5, "range": "0.51 eV, 44% of their mean size (0.07 eV without RPBE)", "signs": "agree"}, "in_rev-vdW-DF2": {"apart": {"Mo((CH3)3CN)2(N(CH3)2)2*": "Mo to 2 Mo and 2 Si; H to 1 Mo; N to 1 Mo (×2)", "Mo((CH3)3CN)2(N(CH3)2)*": "Mo to 2 Mo and 2 Si; H to 1 Mo; N to 1 Mo (×2)", "N(CH3)2*": "N to 1 Mo"}, "at_the_top": {"bonds_to_the_slab_Å": {"Mo1–Si(s)": [2.55, 2.83], "Mo1–Mo(s)": [2.9], "N34–Mo(s)": [2.26], "N43–Mo(s)": [2.11]}, "own_bonds_Å": {"C2–C6": 1.54, "C6–C7": 1.54, "C6–C11": 1.54, "Mo1–N15": 1.78, "C6–N15": 1.44, "C16–C20": 1.53, "C20–C21": 1.54, "C20–C25": 1.54, "Mo1–N29": 1.81, "C20–N29": 1.44, "Mo1–N34": 2.11, "C30–N34": 1.48, "N34–C35": 1.48, "C39–N43": 1.45, "N43–C44": 1.46}, "bader_charge_e": -0.67, "bader_charges_e": {"Mo1": 1.58, "C2": 0.03, "C6": 0.41, "C7": -0.0, "C11": 0.03, "N15": -1.09, "C16": 0.03, "C20": 0.4, "C21": 0.01, "C25": 0.03, "N29": -1.07, "C30": 0.31, "N34": -1.07, "C35": 0.3, "C39": 0.32, "N43": -1.04, "C44": 0.31}, "work_function_eV": {"clean": 4.45, "with_it": 3.56}, "d_band_centre_of_the_bonded_atoms_when_clean_eV": -0.11, "largest_move_of_a_slab_atom_Å": 0.25, "wavenumbers_cm-1": "43i 49 62 68 71 74 83 90 101 107 111 127 132 141 159 177 196 212 221 225 229 230 243 269 271 282 285 293 304 307 307 314 326 327 347 353 359 371 378 384 461 481 497 513 519 523 546 554 565 782 785 871 873 898 898 921 923 934 941 987 989 993 1006 1012 1015 1034 1066 1076 1080 1103 1107 1120 1122 1158 1172 1180 1185 1187 1190 1192 1202 1275 1279 1333 1335 1356 1358 1369 1373 1387 1395 1395 1398 1405 1407 1409 1412 1413 1417 1421 1422 1425 1429 1433 1434 1436 1438 1445 1445 1451 1461 2693 2709 2766 2823 2864 2869 2915 2916 2926 2934 2936 2940 2942 2945 2963 2966 2969 3004 3006 3010 3011 3022 3024 3026 3030 3032 3034 3036 3042 3043"}}, "notes": ["Whatever has over nine atoms other than H is in a wider cell than the rest. Each energy is taken against its own cell's clean slab.", "In RPBE the reactant lies above the free molecule at this structure, so that method's rates here mean little."], "run_times": ["a search for a fragment's poses with the learned potential PET-MAD (155 atoms): 3,640 s on 16 vCPUs (AMD EPYC).", "a search for a step's saddles with the learned potential PET-MAD (155 atoms): 2,652 s on 16 vCPUs (AMD EPYC).", "rev-vdW-DF2 search for a saddle and its ends in our DFT code, with the learned potential PET-MAD choosing the steps, 2 runs (155 atoms): 1,617 to 5,362 s each on 16 vCPUs (AMD EPYC).", "rev-vdW-DF2 relaxation of a slab in our DFT code (108 atoms): 53 s on 16 vCPUs (Intel Xeon).", "rev-vdW-DF2 single point on a slab in our DFT code, with a search for lower electronic states, 3 runs (108 to 155 atoms): 44 to 1,613 s each on 16 vCPUs (AMD EPYC, Intel Xeon).", "r²SCAN+rVV10 single point on a slab in our DFT code, with a search for lower electronic states, 2 runs (108 to 155 atoms): 317 to 384 s each on 16 vCPUs (AMD EPYC, Intel Xeon).", "optB88-vdW single point on a slab in our DFT code, with a search for lower electronic states, 2 runs (108 to 155 atoms): 87 to 124 s each on 16 vCPUs (AMD EPYC, Intel Xeon).", "RPBE single point on a slab in our DFT code, with a search for lower electronic states, 2 runs (108 to 155 atoms): 115 to 184 s each on 16 vCPUs (Intel Xeon).", "searches for saddles and their ends with a learned potential, and not DFT (155 atoms): 21 s on one shared H100.", "rev-vdW-DF2 force constants of an adsorbate by finite differences in our DFT code, 8 runs (155 atoms): 703 to 2,386 s each on 16 vCPUs (AMD EPYC, Intel Xeon)."]}